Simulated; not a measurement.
{"formula": "Au2ZnSb", "space_group": "C2/m", "property": "orbital make-up of the electronic states", "method": {"name": "r²SCAN, with Löwdin's projections of the states", "program": "our DFT code", "known_error": "In our tests on 61 crystals, our DFT code and VASP agreed within 0.05 eV on a centre and 1 point on a share nine times in ten, but another choice of orbitals often changes a share by 10 to 60% of itself, and typically moves a centre by 0.1 eV, or by 0.3 for an early metal's d and 0.7 for a metal's p."}, "notes": ["Our DFT code projects the states on free atoms' orbitals, made orthogonal by Löwdin's method, and our own script averages over energy, so counts and shares are approximate.", "A shell's centre is the mean energy of the middle 80% of its filled states, over all its element's atoms, and its marks are the means around their 10% and 90% points. Its count includes its share of the bonds, so a formally empty shell has one too.", "In our tests against measurement (in arXiv:1505.05245 and arXiv:2007.11150), r²SCAN put the d states of Zn and Cd 1.6 to 3.2 eV too high.", "Energies are from the Fermi level, and states are counted down to −12 eV, or −17 for Zn 3d, Sb 5s and Sb 5p. A shell may have gaps between its marks, so its centre is a mean and needn't be a level. Weight in a distant band can pull a mark far out, and the centre too.", "Densities of states are of both spins, and are converged to about 5%, except beside narrow peaks and in dips. Those at the Fermi level are averaged over about 0.1 eV, so beside a steep edge they take in its tail.", "These states are calculated without spin–orbit coupling, which would split Au 5d and Sb 5p."], "caution": "Some of these results are doubtful; see the notes after them.", "values": {"filled_shells": {"Au 5d": {"electrons_per_atom": 9.7, "centre_eV": -4.73, "lower_mark_eV": -6.3, "upper_mark_eV": -3.2}, "Zn 3d": {"electrons_per_atom": 10.0, "centre_eV": -7.6, "lower_mark_eV": -7.8, "upper_mark_eV": -6.6}, "Sb 5s": {"electrons_per_atom": 1.9, "centre_eV": -9.27, "lower_mark_eV": -11.4, "upper_mark_eV": -2.9}, "Sb 5p": {"electrons_per_atom": 3.5, "centre_eV": -3.51, "lower_mark_eV": -7.1, "upper_mark_eV": -0.6}}, "states_at_the_fermi_level_per_eV_per_atom": 0.35, "mean_states_per_eV_per_atom_in_ranges_from_the_fermi_level": {"−1.5 to 0 eV": 0.36, "−0.3 to 0 eV": 0.35, "0 to 0.3 eV": 0.35, "0 to 1.5 eV": 0.33}, "shares_at_the_fermi_level_percent": {"Sb 5p": 43, "Au 5d": 13, "Sb 5s": 2, "Zn 3d": 1, "the rest": 41}, "states_at_the_fermi_level_per_eV_per_atom_of_its_element": {"Au 5d": 0.089, "Zn 3d": 0.008, "Sb 5s": 0.034, "Sb 5p": 0.61}}, "structure": {"cell": {"a": 8.011, "b": 3.326, "c": 6.067, "beta": 102.37}, "sites": [["Au", "4i", 0.2611, 0, 0.7935], ["Zn", "2a", 0, 0, 0], ["Sb", "2d", 0, 0.5, 0.5]], "relaxed_in": "r²SCAN", "starting_structure": "a calculated one from the Alexandria database"}, "ground_state": {"method": "r²SCAN", "program": "our DFT code", "energy_above_hull_meV_per_atom": 109, "magnetic_order": "none"}, "notes_on_the_results": {"notes": ["Within 1.5 eV of the Fermi level the density of states, per eV and atom and averaged over about 0.1 eV, is highest (0.40) at −1.40 eV. Within 1.5 eV of the Fermi level it is lowest (0.30) at +1.15 eV.", "The rest of the states lies in shells that aren't named, such as most elements' outer s, or in no orbital, as between the atoms. At the Fermi level it is so large that the named shells are a poor description. Most metals' empty p shells aren't projected on, so their neighbours' counts and shares take in part of that weight."]}, "run_times": {"this_property": ["Our DFT code, r²SCAN single point with density of states (4 atoms, 864 k-points, 4,851-point k-mesh for the density of states): 23 s on 16 vCPUs (AMD EPYC)."]}}